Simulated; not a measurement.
{"formula": "CaGaSi", "space_group": "I4_1md", "property": "orbital make-up of the electronic states", "method": {"name": "r²SCAN, with Löwdin's projections of the states", "program": "our DFT code", "known_error": "In our tests on 61 crystals, our DFT code and VASP agreed within 0.05 eV on a centre and 1 point on a share nine times in ten, but another choice of orbitals often changes a share by 10 to 60% of itself, and typically moves a centre by 0.1 eV, or by 0.3 for an early metal's d and 0.7 for a metal's p."}, "notes": ["Our DFT code projects the states on free atoms' orbitals, made orthogonal by Löwdin's method, and our own script averages over energy, so counts and shares are approximate.", "A shell's centre is the mean energy of the middle 80% of its filled states, over all its element's atoms, and its marks are the means around their 10% and 90% points. Its count includes its share of the bonds, so a formally empty shell has one too.", "Energies are from the Fermi level, and states are counted down to −17 eV. A shell may have gaps between its marks, so its centre is a mean and needn't be a level. Weight in a distant band can pull a mark far out, and the centre too.", "Densities of states are of both spins, and are converged to about 5%, except beside narrow peaks and in dips. Those at the Fermi level are averaged over about 0.1 eV, so beside a steep edge they take in its tail.", "The rest of the states lies in shells that aren't named, such as most elements' outer s, or in no orbital, as between the atoms. Most metals' empty p shells aren't projected on, so their neighbours' counts and shares take in part of that weight.", "The empty d shell of Ca is projected on for the shares, and not for the counts.", "The d shell of Ca is wide enough to take in part of the neighbours' states, so its weight at the Fermi level can be too high."], "caution": "The crystal's structure or ground state is in some doubt; see the notes after the results.", "structure": {"cell": {"a": 4.198, "c": 14.387}, "sites": [["Ca", "4a", 0, 0, 0], ["Ga", "4a", 0, 0, 0.4168], ["Si", "4a", 0, 0, 0.5825]], "relaxed_in": "r²SCAN", "starting_structure": "a calculated one from the Alexandria database"}, "values": {"filled_shells": {"Ga 4s": {"electrons_per_atom": 1.1, "centre_eV": -7.55, "lower_mark_eV": -10.2, "upper_mark_eV": -3.3}, "Ga 4p": {"electrons_per_atom": 2.7, "centre_eV": -3.3, "lower_mark_eV": -8.5, "upper_mark_eV": -0.6}, "Si 3p": {"electrons_per_atom": 3.3, "centre_eV": -3.01, "lower_mark_eV": -6.9, "upper_mark_eV": -0.8}}, "states_at_the_fermi_level_per_eV_per_atom": 0.35, "mean_states_per_eV_per_atom_in_ranges_from_the_fermi_level": {"−1.5 to 0 eV": 0.38, "−0.3 to 0 eV": 0.36, "0 to 0.3 eV": 0.32, "0 to 1.5 eV": 0.3}, "shares_at_the_fermi_level_percent": {"Ca 3d": 38, "Ga 4p": 27, "Si 3p": 21, "Ga 4s": 5, "the rest": 9}, "states_at_the_fermi_level_per_eV_per_atom_of_its_element": {"Ca 3d": 0.4, "Ga 4s": 0.049, "Ga 4p": 0.28, "Si 3p": 0.22}}, "ground_state": {"method": "r²SCAN", "program": "our DFT code", "energy_above_hull_meV_per_atom": 24, "magnetic_order": "none"}, "notes_on_the_results": {"notes": ["Within 1.5 eV of the Fermi level the density of states, per eV and atom and averaged over about 0.1 eV, is highest (0.45) at the upper end of that range. Within 1.5 eV of the Fermi level it is lowest (0.22) at +0.65 eV.", "The remaining notes are on the crystal's structure and ground state.", "The crystal lies 24 meV per atom above another structure of this formula, one built by analogy with a form of CaGaGe, in space group P6_3/mmc."]}, "run_times": {"this_property": ["Our DFT code, r²SCAN single point with density of states, 2 runs (6 atoms, 9×9×9 k-mesh, 16×16×16 k-mesh for the density of states): 27 to 38 s each on 16 vCPUs (Intel Xeon).", "Of these, the runs added for the analysis of the shells (methods run: r²SCAN) used 7.2 vCPU-minutes.", "Of these, the runs added for the analysis of the Fermi level (methods run: r²SCAN) used 10 vCPU-minutes.", "A calculation may also rest on runs that weren't added for it."]}}